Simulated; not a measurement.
{"formula": "CoPtAsO6", "space_group": "P-31c", "property": "relaxed structure and formation energy", "method": {"name": "r²SCAN+U (U = 2.3 eV on Co)", "program": "our DFT code", "known_error": "On oxides and halides with a U in our tests, it missed measured formation enthalpies by 0.03 eV per atom and volumes by 1% on average. Its competing phases and elements may have used any of our builds. Put on one zero, their energies agreed within 0.13 meV per atom in nine of ten, but about one magnetic run in fifty ended in another state."}, "notes": ["A learned potential took the relaxation's first steps, and DFT finished it. No distortion of lower symmetry was looked for, except any that an order of spins or orbitals brings, so the crystal may be unstable against one.", "The values with spin–orbit coupling rest on a further run, with no atom moved and the spins started along c. All the others leave it out. In our tests on six compounds, our DFT code and VASP differed by 0.01 eV per atom on average in the coupling's effect on the formation energy.", "The hull is built from a list of measured and predicted phases of these elements, in the same method. Most of those were relaxed by a learned potential and then loosely by DFT, which in a few left the potential's cell as it was.", "The energies of the metals with a U, and of O₂, F₂ and Cl₂, each have a shift that is fitted to measured formation enthalpies.", "The states at the Fermi level are averaged over about 0.1 eV.", "Our list of phases has no other structure of this formula, so none was compared.", "r²SCAN+U can choose the wrong magnetic order, or give one to a crystal that really has none."], "caution": "Some of these results are doubtful; see the notes after them.", "structure": {"cell": {"a": 4.987, "c": 8.626}, "sites": [["Co", "2b", 0, 0, 0], ["Pt", "2c", "1/3", "2/3", 0.25], ["As", "2d", "2/3", "1/3", 0.25], ["O", "12i", 0.021, 0.3615, 0.6329]], "relaxed_in": "r²SCAN+U (U = 2.3 eV on Co)", "before_relaxation": {"source": "a calculated one from the Alexandria database", "space_group": "P-31c", "cell": {"a": 5.053, "c": 8.754}, "sites": [["Co", "2b", 0, 0, 0], ["Pt", "2c", "1/3", "2/3", 0.25], ["As", "2d", "2/3", "1/3", 0.25], ["O", "12i", 0.0194, 0.3602, 0.6324]]}}, "values": {"formation_energy_eV_per_atom": -1.089, "energy_above_hull_meV_per_atom": 41, "band_gap_eV": 0.0, "states_at_fermi_level_per_eV_per_atom": 0.35, "unenhanced_sommerfeld_coefficient_mJ_per_K2_per_mol_of_atoms": 0.82, "density_g_per_cm3": 7.6, "volume_Å3_per_atom": 10.32, "magnetic_order": "ferromagnetic", "kind_of_order_is_decided_in_this_method": false, "net_moment_μB_per_formula_unit": 4.0, "formation_energy_with_spin_orbit_eV_per_atom": -1.1, "band_gap_with_spin_orbit_eV": 0.0, "states_at_fermi_level_with_spin_orbit_per_eV_per_atom": 0.42, "dimensions_of_bonding": 3, "is_polar": false, "nearest_neighbours_Å": {"As–O": 1.84, "Pt–O": 1.98, "Co–O": 2.09}, "neighbours": {"Co": "6 O at 2.09 Å [CoO₆ octahedron]", "Pt": "6 O at 1.98 Å [PtO₆ octahedron, angles 79 to 96°]", "As": "6 O at 1.84 Å [AsO₆ octahedron, angles 86 to 93°]", "O": "1 As at 1.84 Å, 1 Pt at 1.98 Å and 1 Co at 2.09 Å"}, "shortest_distances_of_other_pairs_Å": {"Co–Pt": 3.6}, "lowest_mixture_of_other_formulas": [{"formula": "CoAs2O6", "space_group": "P-31m", "share_of_atoms": 0.5, "formation_energy_eV_per_atom": -1.44, "structure_is_from": "the Materials Project"}, {"formula": "PtO2", "space_group": "Pnnm", "share_of_atoms": 0.333, "formation_energy_eV_per_atom": -0.724, "structure_is_from": "the Materials Project"}, {"formula": "Co3O4", "space_group": "Fd-3m", "share_of_atoms": 0.13, "formation_energy_eV_per_atom": -1.309, "structure_is_from": "the Materials Project"}, {"formula": "O2", "share_of_atoms": 0.037}], "energy_above_that_mixture_meV_per_atom": 41}, "notes_on_the_results": {"notes": ["Through its 6 O, Co shares corners with 6 Pt and 6 As. Through its 6 O, Pt shares edges with 3 As, and corners with 6 Co. Through its 6 O, As shares edges with 3 Pt, and corners with 6 Co.", "The formation energy is relative to Co's fitted energy, fcc Pt, black As (not its usual form) and O₂'s fitted energy.", "The relaxed crystal is itself among the listed phases, one from Alexandria.", "The magnetic order is undecided, since the lowest states are too close to rank with confidence.", "The Co ions lie on a symmetry axis and, by a rough count from the net moment, may have their d level partly filled. Uniform strains that split it led to no clearly lower state, but no run started from a Jahn–Teller distortion that alternates from ion to ion. So r²SCAN+U could have missed a gap that needs such a distortion, or an order of the orbitals or charges.", "Occupations of the d shells' natural orbitals, out of 1 for each spin, with U = 2.3 eV on Co: Co, majority 1.00 × 3, 0.99 × 2 and minority 0.93 × 2, 0.12 × 2, 0.06.", "The electrons with a U may settle in several states, and this is the lowest that a search found in this cell.", "The crystal comes out as a metal with its U, which suits insulators: a U favours moments, and an order of charges or orbitals that would open a gap can be missed."]}, "run_times": {"relaxation_and_ground_state": ["The learned potential PET-OMat, first guess at the structure, which DFT may not use (18 atoms): 16 s on 4 vCPUs (Intel Xeon).", "Our DFT code, r²SCAN+U single point, 13 runs (18 atoms): from 10 s (48 k-points, spin-polarised, light settings) to 37 s (144 k-points, spin-polarised, light settings) on 4 vCPUs (AMD EPYC), summing to 4.2 min.", "Our DFT code, r²SCAN+U single point, 14 runs (spin-polarised): from 13 s (18 atoms, 144 k-points, light settings) to 6.3 min (72 atoms, 192 k-points) on 16 vCPUs (AMD EPYC), summing to 13 min.", "Our DFT code, r²SCAN+U search for the lowest filling of the orbitals, 2 runs (18 atoms, 18 k-points, spin-polarised, light settings): 12 s to 1.9 min each on 4 vCPUs (AMD EPYC).", "Our DFT code, r²SCAN+U relaxation, 6 runs: from 17 s (18 atoms, 320 k-points, 7 steps) to 2.6 min (36 atoms, 384 k-points, spin-polarised, 5 steps) on 16 vCPUs (AMD EPYC), summing to 5.8 min.", "Our DFT code, r²SCAN+U single point with band energies, 3 runs (18 atoms, 768 k-points, spin-polarised): from 26 s (bands at 36 k-points) to 38 s (bands at 151 k-points) on 16 vCPUs (AMD EPYC), summing to 97 s.", "Our DFT code, r²SCAN+U single point with density of states (18 atoms, 144 k-points, 1,152-point k-mesh for the density of states, spin-polarised): 20 s on 16 vCPUs (AMD EPYC).", "Our DFT code, r²SCAN+U+SOC single point with density of states (18 atoms, 144 k-points, 1,152-point k-mesh for the density of states): 3.3 min on 16 vCPUs (AMD EPYC).", "Together these used 6.8 vCPU-hours."]}}